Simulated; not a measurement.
{"fragment": "O2", "formula": "O2", "covered_by": "Me-amd*, 4 in the cell, or 2.5 a nm²", "abbreviations": {"Me-amd": "N,N'-dimethylacetamidinate, C4H9N2"}, "face": "Ir(111)", "about": "Part of a network of reactions for the thermal atomic layer deposition of Ir on itself. The slab was cut from the crystal at rev-vdW-DF2's lattice (a = 3.859 Å), and is 11.1 Å thick, with its lowest 67% of atoms held. In rev-vdW-DF2's tests of this slab with Cl, CO and an adatom, a finer k-mesh than the energies' moved an energy of adsorption by up to 0.02 eV (1.0%), a wider cell (where the site was the same) by 0.05 eV (2.3%), and more held layers by 0.06 eV (2.9%), where the percentages are of those energies' mean size.", "method": "Plane-wave PAW DFT in our DFT code. rev-vdW-DF2 made the structures and vibrations, from starts that learned potentials proposed, and r²SCAN+rVV10, optB88-vdW and RPBE are single points on those structures. optB88-vdW is close kin to rev-vdW-DF2, so their agreement shows little. RPBE has no dispersion, so it binds large fragments too weakly, to the slab and to each other. A star marks what is adsorbed. Energies are electronic, with no zero-point energy unless they say so. PET-MAD ran with D3 dispersion. The slab is Ir150, with its lowest 100 atoms held, in a cell of 1.61 nm² by 30 Å, with a dipole correction. Its k-mesh is 2×2 shifted for structures and 3×3 shifted for energies, which are extrapolated from a Gaussian smearing of 0.2 eV. Each energy had a search for lower electronic states. rev-vdW-DF2's also tested for a magnet, and the other methods have spin only where it found one. In a bond or a structure the slab's atoms are marked (s) and the layer's (l), and z is from the slab's highest atom under the layer alone. Atoms count as bonded within 1.22 times the sum of their covalent radii plus 0.1 Å, and hollows of different stacking aren't told apart. Wavenumbers are with the slab held still, so by the reduced mass the stretch of a bond to one of its atoms is too low, by up to about half where that atom is much the lighter. The layer is held still too, so the stretch of a heavy atom's bond to one of its light atoms can be several times too low. The layer's copies are spectators, and whatever the equation names is added to them. Every structure has that same count, which stay whole on the slab but are arranged anew, and its energy is taken against the layer alone, as its own search arranged it, which needn't be the lowest way. What is added can squeeze the spectators into the rest of a small cell, which can cost more than on a wide face at this coverage. Only a metal atom that is added, bare or in a complex, may bond to spectators, and not if one of its ligands is their like. Any other bond to one counts as another species, and so as another step. Whether such a layer would form, or last at a process's temperature, isn't tested here.", "the_layer_alone_in_rev-vdW-DF2": {"copies_by_their_bonds": {"N to 1 Ir (×2)": 4}}, "known_errors": ["Against 9 binding energies of H, O and small molecules on Ru, Rh and Ir, derived from measurements, the mean absolute error was 0.33 eV (29% of the mean size) in rev-vdW-DF2, 0.49 (43%) in r²SCAN+rVV10, 0.33 (29%) in optB88-vdW and 0.29 (25%) in RPBE. In rev-vdW-DF2, all of them were too strong. RPBE's error is mostly that of NH₃ and two alkanes, which it binds too weakly or not at all. In rev-vdW-DF2, 7 differences between them of over 0.2 eV (0.61 on average) were 25% off, and 100% had the right sign. So rev-vdW-DF2 missed our pass mark (0.2 eV and 25%, with differences under 50% off and 85% right in sign). Trends between faces are barely tested. No measured case had a halogen, a precursor or a large ligand, or was on Mo or a compound.", "That check is of clean faces. Among spectators only two values were checked, water's binding among O on Ru and CO's barrier to burning among O on Rh (with 0.44 of a layer, against the measured 0.5), and the mean absolute error was 0.18 eV (20% of the mean size) in rev-vdW-DF2, 0.33 (37%) in r²SCAN+rVV10, 0.18 (21%) in optB88-vdW and 0.27 (30%) in RPBE. These are too few for a pass.", "A lower arrangement may exist. A fragment that is no step's reactant has seldom had such a start.", "Of 161 random states and tops on covered faces, a search twice as long from another seed found one lower by over 0.1 eV for 29 (18%), by 1.12 eV at most, and only a higher one for 25. It found one for 1 of the 2 that had none.", "In 14 random cases with no spin in the narrower cells, VASP's r²SCAN+rVV10 gave the saddles' heights over their two ends within 0.008 eV of this program's on average (1.0% of their mean size), and 0.04 eV at worst."], "search": "The learned potential PET-MAD relaxed 56 starts, and then 32 changes to the lowest. The starts brought the free molecule down onto the layer or into a hole in it, or took its poses from the clean face, so a lower form may lie behind a barrier. Another learned potential relaxed the lowest again. DFT relaxed 4 of the proposed structures.", "reaction": "O2(g) → O2*", "its_energy_eV": {"covered": {"rev-vdW-DF2": -1.91, "r²SCAN+rVV10": -1.86, "optB88-vdW": -1.97, "RPBE": -1.18, "range": "0.79 eV, 46% of their mean size (0.11 eV without RPBE)", "signs": "agree"}, "clean": {"rev-vdW-DF2": -1.59, "r²SCAN+rVV10": -1.55, "optB88-vdW": -1.61, "RPBE": -0.87}}, "rise_from_the_clean_face_eV": {"rev-vdW-DF2": -0.32, "r²SCAN+rVV10": -0.32, "optB88-vdW": -0.36, "RPBE": -0.32, "range": "0.04 eV, 12% of their mean size (0.04 eV without RPBE)", "signs": "agree"}, "in_rev-vdW-DF2": {"bonded": "O to 1 Ir (×2)", "bonded_on_the_clean_face": "O to 1 Ir (×2)", "bonds_to_the_slab_Å": {"O1–Ir(s)": [1.99], "O2–Ir(s)": [1.99]}, "own_bonds_Å": {"O1–O2": 1.46}, "bader_charge_e": -0.84, "bader_charges_e": {"O1": -0.42, "O2": -0.42}, "work_function_eV": {"the_layer_alone": 3.1, "with_it": 3.18}, "wavenumbers_cm-1": "144 205 260 413 561 609", "to_the_nearest_spectators_Å": ["O1–C(l) 2.90", "O2–C(l) 3.10", "O1–H(l) 3.22"], "structure_Å": "O1 0.00 0.00 1.86; O2 -0.72 1.26 1.86; Ir(s) 0.34 -0.48 -0.04; Ir(s) -1.02 1.78 -0.03; C(l) 0.32 -2.77 2.67; C(l) -1.01 4.23 2.68; H(l) 3.16 0.44 2.27"}, "notes": ["Some of the clean face's values are from a cell of another width."], "doubts": ["Some of these results are doubtful; see the notes after them."], "notes_on_the_results": {"doubts": ["In rev-vdW-DF2 1 of 4 starts of O2* didn't stay as they were. The lowest of those became 2 O*, 1.06 eV below the given state, which may be short-lived."]}, "run_times": ["a search for a fragment's layers with the learned potential PET-MAD (270 atoms): 10,262 s on 16 vCPUs (AMD EPYC).", "anneals by molecular dynamics, and relaxations with a learned potential, and not DFT (210 atoms): 48 s on one shared H100.", "relaxations with a learned potential, and not DFT, 2 runs (210 to 212 atoms): 1 s each on one shared H100.", "rev-vdW-DF2 relaxation of a slab in our DFT code, 8 runs (210 to 212 atoms): 426 to 1,292 s each on 16 vCPUs (AMD EPYC, Intel Xeon).", "rev-vdW-DF2 single point on a slab in our DFT code, with a search for lower electronic states, 2 runs (210 to 212 atoms): 929 to 1,086 s each on 32 vCPUs (AMD EPYC, Intel Xeon).", "a search for a fragment's poses with the learned potential PET-MAD (152 atoms): 382 s on 16 vCPUs (Intel Xeon).", "a search for a fragment's poses among spectators with the learned potential PET-MAD (212 atoms): 1,262 s on 16 vCPUs (Intel Xeon).", "r²SCAN+rVV10 single point on a slab in our DFT code, with a search for lower electronic states, 2 runs (210 to 212 atoms): 612 to 624 s each on 32 vCPUs (Intel Xeon).", "optB88-vdW single point on a slab in our DFT code, with a search for lower electronic states, 2 runs (210 to 212 atoms): 160 to 194 s each on 32 vCPUs (AMD EPYC, Intel Xeon).", "RPBE single point on a slab in our DFT code, with a search for lower electronic states, 2 runs (210 to 212 atoms): 217 to 236 s each on 32 vCPUs (Intel Xeon).", "rev-vdW-DF2 single point on a slab in our DFT code, with a search for lower electronic states (210 atoms): 254 s on 16 vCPUs (Intel Xeon).", "rev-vdW-DF2 force constants of an adsorbate by finite differences in our DFT code (212 atoms): 888 s on 16 vCPUs (Intel Xeon)."]}